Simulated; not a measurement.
{"formula": "CsTlSiTe2S", "space_group": "C2/m", "property": "spin–orbit splittings at the band edges", "method": {"name": "r²SCAN with spin–orbit coupling", "program": "dft", "known_error": "In our tests on 11 semiconductors with no atom heavier than tellurium, r²SCAN's split-off energies were typically 5% under the measured ones (in Carrier and Wei, arXiv:cond-mat/0403409), while its gaps are usually too narrow, and its spin splittings have had only one test against measurement (Sakano et al., arXiv:1205.3005)."}, "notes": ["The bands, and so the gap, were made self-consistent with spin–orbit coupling, with no atom moved.", "The crystal has an inversion, which with time reversal keeps every level twofold, so no band's spins are split.", "Coordinates of k are in the reciprocal axes of the conventional cell.", "The remaining notes are on the crystal's structure and ground state.", "The gap in r²SCAN+rVV10 is typically 20 to 30% too narrow, by our tests.", "With spin–orbit coupling a gap in r²SCAN+rVV10 is usually too narrow, so it needn't be nearer the real one than the gap without."], "values": {"r²SCAN_gap_without_the_coupling_eV": 2.0, "r²SCAN_gap_with_the_coupling_eV": 1.87, "valence_top_at": "near k = (1, 0.46, −0.5)", "conduction_bottom_at": "near k = (1, 0.28, 0)", "valence_spin_splitting_meV": 0, "valence_spin_splitting_coefficient_α_eV_Å": 0, "conduction_spin_splitting_meV": 0, "conduction_spin_splitting_coefficient_α_eV_Å": 0}, "structure": {"cell": {"a": 14.561, "b": 7.222, "c": 10.76, "beta": 130.42}, "sites": [["Cs", "4i", 0.2437, 0, 0.8602], ["Tl", "4i", 0.3962, 0, 0.6305], ["Si", "4i", 0.1075, 0, 0.176], ["Te", "4i", 0.1004, 0, 0.3984], ["Te", "4i", 0.3163, 0, 0.2781], ["S", "4g", 0, 0.2234, 0]], "relaxed_in": "r²SCAN+rVV10", "starting_structure": "a calculated one from the Open Quantum Materials Database"}, "ground_state": {"method": "r²SCAN+rVV10", "program": "dft", "energy_above_hull_meV_per_atom": 7, "magnetic_order": "none"}, "notes_on_the_results": {"notes": ["Without the coupling, neither edge is a threefold level that lies clear of the other bands, so no split-off energy is given."]}, "run_times": {"this_property": ["r²SCAN single point, 2 runs (12 atoms): 12 s (24 k-points) and 30 s (96 k-points) on 4 vCPUs (Intel Xeon).", "r²SCAN single point with band energies, 3 runs (12 atoms, 24 k-points): from 11 s (bands at 52 k-points) to 14 s (bands at 60 k-points) on 16 vCPUs (Intel Xeon), summing to 39 s.", "r²SCAN+SOC single point with band energies (12 atoms, 24 k-points, with a search for the band edges over many further k-points): 20 s on 16 vCPUs (Intel Xeon).", "Together these used 19 vCPU-minutes."]}}